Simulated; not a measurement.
{"formula": "LiCu3S2", "space_group": "Ibam", "property": "spin–orbit splittings at the band edges", "method": {"name": "r²SCAN with spin–orbit coupling", "program": "dft", "known_error": "In our tests on 11 semiconductors with no atom heavier than tellurium, r²SCAN's split-off energies were typically 5% under the measured ones (in Carrier and Wei, arXiv:cond-mat/0403409), while its gaps are usually too narrow, and its spin splittings have had only one test against measurement (Sakano et al., arXiv:1205.3005)."}, "notes": ["The bands, and so the gap, were made self-consistent with spin–orbit coupling, with no atom moved.", "The crystal has an inversion, which with time reversal keeps every level twofold, so no band's spins are split.", "The remaining notes are on the crystal's structure and ground state.", "r²SCAN puts Cu's and Ag's filled d levels too high, so such a compound's gap is typically 0.6 to 1.1 eV too narrow, and can close."], "caution": "The crystal's structure or ground state is in some doubt; see the notes after the results.", "structure": {"cell": {"a": 6.604, "b": 10.963, "c": 5.904}, "sites": [["Li", "4a", 0, 0, 0.25], ["Cu", "4d", 0.5, 0, 0], ["Cu", "8e", 0.25, 0.25, 0.25], ["S", "8j", 0.229, 0.1092, 0]], "relaxed_in": "r²SCAN", "starting_structure": "a calculated one, made by putting other elements into a structure from the Materials Project or the Crystallography Open Database and relaxing it with the learned potential PET-OMat"}, "values": {"r²SCAN_gap_without_the_coupling_eV": 1.21, "r²SCAN_gap_with_the_coupling_eV": 1.2, "valence_top_at": "Γ", "conduction_bottom_at": "Γ", "valence_spin_splitting_meV": 0, "valence_spin_splitting_coefficient_α_eV_Å": 0, "conduction_spin_splitting_meV": 0, "conduction_spin_splitting_coefficient_α_eV_Å": 0}, "ground_state": {"method": "r²SCAN", "program": "dft", "energy_above_hull_meV_per_atom": 54, "magnetic_order": "none"}, "notes_on_the_results": {"notes": ["Without the coupling, neither edge is a threefold level that lies clear of the other bands, so no split-off energy is given.", "The remaining notes are on the crystal's structure and ground state.", "Another structure of this formula, one built by analogy in space group C2/m, lies 8 meV per atom below the crystal."]}, "run_times": {"this_property": ["r²SCAN+SOC single point with band energies (12 atoms, 48 k-points, with a search for the band edges over many further k-points): 19 s on 16 vCPUs (Intel Xeon)."]}}